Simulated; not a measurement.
{"formula": "Sc4RhPt2Ag", "space_group": "R-3m", "property": "orbital make-up of the electronic states", "method": {"name": "r²SCAN, with Löwdin's projections of the states", "program": "our DFT code", "known_error": "In our tests on 61 crystals, our DFT code and VASP agreed within 0.05 eV on a centre and 1 point on a share nine times in ten, but another choice of orbitals often changes a share by 10 to 60% of itself, and typically moves a centre by 0.1 eV, or by 0.3 for an early metal's d and 0.7 for a metal's p."}, "notes": ["Our DFT code projects the states on free atoms' orbitals, made orthogonal by Löwdin's method, and our own script averages over energy, so counts and shares are approximate.", "A shell's centre is the mean energy of the middle 80% of its filled states, over all its element's atoms, and its marks are the means around their 10% and 90% points. Its count includes its share of the bonds, so a formally empty shell has one too.", "Energies are from the Fermi level, and states are counted down to −12 eV, or −17 for Sc 3d. A shell may have gaps between its marks, so its centre is a mean and needn't be a level. Weight in a distant band can pull a mark far out, and the centre too.", "Densities of states are of both spins, and are converged to about 5%, except beside narrow peaks and in dips. Those at the Fermi level are averaged over about 0.1 eV, so beside a steep edge they take in its tail.", "The rest of the states lies in shells that aren't named, such as most elements' outer s, or in no orbital, as between the atoms. Most metals' empty p shells aren't projected on, so their neighbours' counts and shares take in part of that weight.", "The d shell of Sc is wide enough to take in part of the neighbours' states, so its weight in the filled states and at the Fermi level can be too high.", "These states are calculated without spin–orbit coupling, which would split Pt 5d."], "values": {"filled_shells": {"Sc 3d": {"electrons_per_atom": 1.8, "centre_eV": -2.67, "lower_mark_eV": -5.1, "upper_mark_eV": -0.4}, "Rh 4d": {"electrons_per_atom": 8.4, "centre_eV": -2.78, "lower_mark_eV": -4.3, "upper_mark_eV": -1.8}, "Pt 5d": {"electrons_per_atom": 9.0, "centre_eV": -3.91, "lower_mark_eV": -4.8, "upper_mark_eV": -2.6}, "Ag 4d": {"electrons_per_atom": 9.7, "centre_eV": -5.68, "lower_mark_eV": -6.1, "upper_mark_eV": -4.4}}, "states_at_the_fermi_level_per_eV_per_atom": 0.49, "mean_states_per_eV_per_atom_in_ranges_from_the_fermi_level": {"−1.5 to 0 eV": 0.43, "−0.3 to 0 eV": 0.44, "0 to 0.3 eV": 0.58, "0 to 1.5 eV": 1.01}, "shares_at_the_fermi_level_percent": {"Sc 3d": 46, "Pt 5d": 12, "Rh 4d": 9, "Ag 4d": 1, "the rest": 32}, "states_at_the_fermi_level_per_eV_per_atom_of_its_element": {"Sc 3d": 0.45, "Rh 4d": 0.33, "Pt 5d": 0.23, "Ag 4d": 0.046}}, "structure": {"cell": {"a": 4.652, "c": 22.881}, "sites": [["Sc", "6c", 0, 0, 0.1211], ["Sc", "6c", 0, 0, 0.3721], ["Rh", "3a", 0, 0, 0], ["Pt", "6c", 0, 0, 0.2503], ["Ag", "3b", 0, 0, 0.5]], "relaxed_in": "r²SCAN", "starting_structure": "a calculated one from the Alexandria database"}, "ground_state": {"method": "r²SCAN", "program": "our DFT code", "energy_above_hull_meV_per_atom": 11, "magnetic_order": "none"}, "notes_on_the_results": {"notes": ["Within 1.5 eV of the Fermi level the density of states, per eV and atom and averaged over about 0.1 eV, is highest (1.73) at the upper end of that range. Within 1.5 eV of the Fermi level it is lowest (0.30) at −1.10 eV."]}, "run_times": {"this_property": ["Our DFT code, r²SCAN single point with density of states (8 atoms, 9×9×9 k-mesh, 17×17×17 k-mesh for the density of states): 22 s on 16 vCPUs (AMD EPYC)."]}}